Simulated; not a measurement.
{"formula": "Cs2PtPo2", "space_group": "Immm", "property": "refractive index and optical absorption", "method": {"name": "r²SCAN with spin–orbit coupling, by independent particles, with the shift that would give HSE06's gap without the coupling, and without excitons, local fields or phonons", "program": "dft", "known_error": "In our tests it missed 15 measured gaps of compounds of Tl, Pb or Bi by 0.4 eV on average, mostly too low, and eight refractive indices were 4% too high."}, "notes": ["Each transition is smeared by 0.1 eV, which limits how well an onset is placed.", "The onsets share the error of HSE06's gap. In our tests on nine compounds of Pd, Pt or Ir without moments, none an oxide, fluoride or chloride, HSE06 missed the measured gap by 0.3 eV on average, either way.", "The remaining notes are on the crystal's structure and ground state.", "Nearly all the compounds of Po from which the hull is built are copies of like elements' compounds, so a missing competing phase is likelier than usual.", "Without spin–orbit coupling, the gap in r²SCAN+rVV10 of a compound of Pb, Bi or Po can be far wider than the real one, as it is in PbTe and Bi₂Te₃.", "With spin–orbit coupling a gap in r²SCAN+rVV10 is usually too narrow, so it needn't be nearer the real one than the gap without."], "caution": "Some of these results are doubtful; see the notes after them.", "structure": {"cell": {"a": 4.123, "b": 8.446, "c": 11.445}, "sites": [["Cs", "4i", 0, 0, 0.294], ["Pt", "2b", 0, 0.5, 0.5], ["Po", "4g", 0, 0.2146, 0]], "relaxed_in": "r²SCAN+rVV10", "starting_structure": "a calculated one, made by putting other elements into a structure from the Materials Project or the Crystallography Open Database, with its cell estimated from like compounds, by learned potentials and a fit to DFT's volumes"}, "values": {"refractive_index_at_long_wavelengths": 2.74, "electronic_permittivity": 7.64, "refractive_index_at_589_nm": 3.22, "refractive_index_at_589_nm_by_polarisation": {"along a": 4.14, "along b": 3.08, "along c": 2.44}, "birefringence_at_long_wavelengths": 0.923, "birefringence_at_589_nm": 1.698, "abbe_number": null, "onset_of_direct_absorption_at_1_per_μm_eV": 1.66, "onset_above_band_gap_eV": 0.68, "onset_of_direct_absorption_at_10_per_μm_eV": 1.94, "direct_absorption_at_589_nm_per_μm": 17, "efficiency_of_an_ideal_solar_cell_0.5_μm_thick_by_direct_absorption_percent": 14.6}, "ground_state": {"method": "r²SCAN+rVV10", "program": "dft", "energy_above_hull_meV_per_atom": 0, "magnetic_order": "none"}, "notes_on_the_results": {"notes": ["Every transition is moved up by 0.54 eV, which without the coupling would make the least direct gap 1.97 eV, as in HSE06. The coupling narrows r²SCAN's least direct gap by 0.31 eV, to 1.13 eV, which the shift makes 1.66 eV. It narrows r²SCAN's band gap by 0.34 eV, and the same change turns the 1.32 eV in HSE06 into 0.98 eV.", "The absorption at 589 nm is rough: near that height above the edge, a sum on this k-mesh without the coupling is up to 90% off the converged absorption. The absorption that is given below without the coupling is the converged one.", "Some polarisation reaches 1 per μm at 1.66 eV, and at 1.90 eV all of them do, a spread of 0.24 eV. By axis, it is first reached at 1.66 eV along a, 1.66 eV along b and 1.90 eV along c.", "Up to 9 eV, the mean ε₂, smoothed by 0.1 eV, has peaks of 8.2 at 2.6 eV and 6.5 at 5.6 eV.", "Light of 589 nm lies above the direct gap, so the index there is the real part of a complex one, which we haven't tested and which can change fast with the wavelength. The mean index rises by 0.0194 from 656 to 486 nm, for an Abbe number of 113.6, which doesn't count, since the crystal absorbs at or near those wavelengths.", "The mean indices, the absorption, its onsets and the efficiency are from n and k averaged over the three principal polarisations, whose permittivities are the eigenvalues of the complex tensor. The electronic permittivity is the mean of those eigenvalues in the static limit, and so needn't be the mean index squared. At 589 nm the three polarisations have indices of 2.44, 3.08 and 4.14, and coefficients 4πk/λ of 2.9, 14 and 34 per μm. Where the polarisations differ much, a real film or powder can be far from their mean, depending on its grains' size and orientation.", "Sunlight (AM1.5G) offers 49.3 mA/cm² above the band gap of 0.98 eV, of which a film 500 nm thick on a mirror, with no reflection at its front, absorbs 23.5 by direct transitions. With only the radiative loss of a perfect absorber with that gap, a film's efficiency would be 14.6%. With so indirect a gap a real film also absorbs with a phonon's help, as silicon does, and could be far more efficient.", "Without the coupling, by the same functional and shift, absorption would reach 1 per μm at 2.03 eV, which is 0.71 eV above its band gap of 1.32 eV; the spread between polarisations would be 0.19 eV; at 589 nm the absorption would be 1.7 per μm and the index 3.27; a film's efficiency would be 12.5%.", "HSE06's own gap with the coupling is 0.69 eV, where this spectrum takes 0.98."]}, "run_times": {"this_property": ["r²SCAN single point, 2 runs (5 atoms): 12 s (48 k-points) and 21 s (288 k-points) on 4 vCPUs (Intel Xeon).", "r²SCAN single point with band energies, 3 runs (5 atoms, 135 k-points): from 16 s (bands at 15 k-points) to 38 s (bands at 115 k-points) on 4 vCPUs (Intel Xeon), summing to 80 s.", "HSE06 single point with band energies (5 atoms, 135 k-points, bands at 8 k-points): 42 s on 16 vCPUs (Intel Xeon).", "r²SCAN+SOC single point with band energies (5 atoms, 80 k-points, with a search for the band edges over many further k-points): 1.8 min on 16 vCPUs (Intel Xeon).", "r²SCAN+SOC single point with independent-particle optics (5 atoms, 189 k-points, 5,103-point k-mesh for the optics, 78 empty bands): 25 min on 32 vCPUs (Intel Xeon).", "r²SCAN single point with independent-particle optics (5 atoms, 189 k-points, 5,103-point k-mesh for the optics, 39 empty bands): 79 s on 16 vCPUs (AMD EPYC).", "r²SCAN single point with independent-particle optics (5 atoms, 189 k-points, 39 empty bands, k·p interpolation between the k-points): 8.5 min on 4 vCPUs (Intel Xeon).", "Together these used 15 vCPU-hours."]}}